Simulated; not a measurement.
{"formula": "ZnNiCrO(PO4)2", "space_group": "Pnma", "property": "orbital make-up of the electronic states", "method": {"name": "r²SCAN+U (U = 2.4 eV on Ni and 1 eV on Cr), with Löwdin's projections of the states", "program": "our DFT code", "known_error": "In our tests on eleven compounds of Cr to Ni, VASP's U, which acts on other orbitals than our DFT code's, gave the d states 1 to 9 points more of the valence edge, in one made the lowest empty state another band's, and moved the d states' centre up by up to 0.4 eV and the anion's p down by up to 0.6 in the five where those were compared, while another choice of orbitals often changes a share by 10 to 60% of itself."}, "notes": ["Our DFT code projects the states on free atoms' orbitals, made orthogonal by Löwdin's method, and our own script averages over energy, so counts and shares are approximate.", "A shell's centre is the mean energy of the middle 80% of its filled states, over all its element's atoms, and its marks are the means around their 10% and 90% points. Its count includes its share of the bonds, so a formally empty shell has one too.", "What a shell has below the lowest energy that is counted, as in the 2s bands of N, O and F, is left out, so its count can be short.", "In our tests against measurement (in arXiv:1505.05245 and arXiv:2007.11150), r²SCAN put the d states of Zn and Cd 1.6 to 3.2 eV too high.", "Energies are from the valence-band top, and states are counted down to −12 eV, or −17 for Zn 3d. A shell may have gaps between its marks, so its centre is a mean and needn't be a level. Weight in a distant band can pull a mark far out, and the centre too.", "The U lowers the filled states of the shell that it acts on and raises the empty ones, so these figures depend on its size.", "The shares of the highest filled and the lowest empty state are means over any states that are degenerate with them. Those within 0.3 eV can differ, since a flatter band nearby can outweigh that state.", "The rest of the states lies in shells that aren't named, such as most elements' outer s, or in no orbital, as between the atoms. Most metals' empty p shells aren't projected on, so their neighbours' counts and shares take in part of that weight.", "The remaining notes are on the crystal's structure and ground state.", "In our tests on oxides, the gap in r²SCAN with a U missed measured ones by 0.5 eV on average, and was about as often too wide as too narrow.", "r²SCAN+U can choose the wrong magnetic order, or give one to a crystal that really has none."], "caution": "The crystal's structure or ground state is in some doubt; see the notes after the results.", "structure": {"cell": {"a": 13.885, "b": 6.168, "c": 7.355}, "sites": [["Zn", "4c", 0.222, 0.25, 0.0677], ["Ni", "4a", 0, 0, 0], ["Cr", "4c", 0.1158, 0.25, 0.6456], ["P", "4c", 0.3031, 0.25, 0.6175], ["P", "4c", 0.4322, 0.25, 0.1485], ["O", "4c", 0.0135, 0.25, 0.4882], ["O", "4c", 0.0531, 0.25, 0.8478], ["O", "4c", 0.2258, 0.25, 0.4681], ["O", "4c", 0.2388, 0.25, 0.7936], ["O", "4c", 0.4757, 0.25, 0.3377], ["O", "8d", 0.1378, 0.5602, 0.6233], ["O", "8d", 0.1391, 0.536, 0.1111]], "relaxed_in": "r²SCAN+U (U = 2.4 eV on Ni and 1 eV on Cr)", "starting_structure": "a calculated one from the Materials Project"}, "values": {"filled_shells": {"Zn 3d": {"electrons_per_atom": 10.0, "centre_eV": -5.53, "lower_mark_eV": -6.4, "upper_mark_eV": -4.1}, "Ni 3d": {"electrons_per_atom": 8.2, "centre_eV": -2.65, "lower_mark_eV": -5.5, "upper_mark_eV": -1.1}, "Cr 3d": {"electrons_per_atom": 4.0, "centre_eV": -3.26, "lower_mark_eV": -6.8, "upper_mark_eV": -0.4}, "P 3p": {"electrons_per_atom": 1.0, "centre_eV": -6.13, "lower_mark_eV": -7.4, "upper_mark_eV": -3.1}, "O 2p": {"electrons_per_atom": 5.0, "centre_eV": -3.89, "lower_mark_eV": -7.4, "upper_mark_eV": -1.3}}, "shares_within_0.3_eV_of_the_valence_band_top_percent": {"O 2p": 48, "Cr 3d": 45, "Ni 3d": 3, "the rest": 4}, "shares_within_0.3_eV_of_the_conduction_band_bottom_percent": {"Cr 3d": 51, "O 2p": 40, "Ni 3d": 3, "P 3p": 1, "the rest": 5}, "shares_of_the_highest_filled_state_percent": {"O 2p": 51, "Cr 3d": 45, "the rest": 4}, "shares_of_the_lowest_empty_state_percent": {"Cr 3d": 55, "O 2p": 36, "P 3p": 2, "the rest": 7}}, "ground_state": {"method": "r²SCAN+U", "program": "our DFT code", "energy_above_hull_meV_per_atom": 53, "magnetic_order": "ferrimagnetic"}, "notes_on_the_results": {"notes": ["The remaining notes are on the crystal's structure and ground state.", "The electrons with a U may settle in several states, and this is the lowest that a search found in this cell."]}, "run_times": {"this_property": ["Our DFT code, r²SCAN+U single point with density of states (56 atoms, 60 k-points, 288-point k-mesh for the density of states, spin-polarised): 9.8 min on 16 vCPUs (Intel Xeon)."]}}